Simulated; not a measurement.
{"formula": "BaSrPuN3", "space_group": "C2/c", "property": "orbital make-up of the electronic states", "method": {"name": "r²SCAN, with Löwdin's projections of the states", "program": "our DFT code", "known_error": "In our tests on 61 crystals, our DFT code and VASP agreed within 0.05 eV on a centre and 1 point on a share nine times in ten, but another choice of orbitals often changes a share by 10 to 60% of itself, and typically moves a centre by 0.1 eV, or by 0.3 for an early metal's d and 0.7 for a metal's p."}, "notes": ["Our DFT code projects the states on free atoms' orbitals, made orthogonal by Löwdin's method, and our own script averages over energy, so counts and shares are approximate.", "A shell's centre is the mean energy of the middle 80% of its filled states, over all its element's atoms, and its marks are the means around their 10% and 90% points. Its count includes its share of the bonds, so a formally empty shell has one too.", "What a shell has below the lowest energy that is counted, as in the 2s bands of N, O and F, is left out, so its count can be short.", "Energies are from the valence-band top, and states are counted down to −12 eV, or −17 for Ba 5p. A shell may have gaps between its marks, so its centre is a mean and needn't be a level. Weight in a distant band can pull a mark far out, and the centre too.", "In reality the 5f states of Pu are much changed by spin–orbit coupling and by correlation, which are left out, so their figures are only a rough guide.", "The shares of the highest filled and the lowest empty state are means over any states that are degenerate with them. Those within 0.3 eV can differ, since a flatter band nearby can outweigh that state.", "The rest of the states lies in shells that aren't named, such as most elements' outer s, or in no orbital, as between the atoms. Most metals' empty p shells aren't projected on, so their neighbours' counts and shares take in part of that weight.", "The empty d shells of Ba and Sr are projected on for the shares, and not for the counts.", "The d shells of Ba, Sr and Pu are wide enough to take in part of the neighbours' states, so their weight in the filled states can be too high.", "These states are calculated without spin–orbit coupling, which would split Ba 5p.", "The remaining notes are on the crystal's structure and ground state.", "A partly filled 5f shell has several states in r²SCAN, and a calculation can end in one that is up to 0.1 eV per atom above the lowest, with another gap and another ranking of the magnetic orders.", "r²SCAN puts the filled 5f levels of plutonium too high and the empty ones too low, so the real gap may be much wider than r²SCAN's.", "r²SCAN can choose the wrong magnetic order, or give one to a crystal that really has none."], "caution": "The crystal's structure or ground state is in some doubt; see the notes after the results.", "structure": {"cell": {"a": 6.161, "b": 12.805, "c": 6.069, "beta": 99.38}, "sites": [["Ba", "4e", 0, 0.2438, 0.25], ["Sr", "4e", 0, 0.5761, 0.25], ["Pu", "4e", 0, 0.9377, 0.25], ["N", "4e", 0, 0.7717, 0.25], ["N", "8f", 0.2097, 0.0446, 0.5068]], "relaxed_in": "r²SCAN", "starting_structure": "a calculated one from the Alexandria database"}, "values": {"filled_shells": {"Ba 5p": {"electrons_per_atom": 5.9, "centre_eV": -13.37, "lower_mark_eV": -13.8, "upper_mark_eV": -12.6}, "Pu 6d": {"electrons_per_atom": 2.1, "centre_eV": -2.85, "lower_mark_eV": -7.7, "upper_mark_eV": -1.3}, "Pu 5f": {"electrons_per_atom": 5.0, "centre_eV": -1.36, "lower_mark_eV": -2.7, "upper_mark_eV": -0.3}, "N 2p": {"electrons_per_atom": 4.1, "centre_eV": -2.08, "lower_mark_eV": -3.3, "upper_mark_eV": -0.7}}, "shares_within_0.3_eV_of_the_valence_band_top_percent": {"Pu 5f": 54, "N 2p": 33, "Sr 4d": 4, "Ba 5d": 3, "Pu 6d": 2, "the rest": 5}, "shares_within_0.3_eV_of_the_conduction_band_bottom_percent": {"Pu 5f": 67, "N 2p": 10, "Pu 6d": 9, "Sr 4d": 7, "Ba 5d": 4, "the rest": 3}, "shares_of_the_highest_filled_state_percent": {"Pu 5f": 47, "N 2p": 42, "Sr 4d": 2, "Ba 5d": 2, "Pu 6d": 1, "the rest": 6}, "shares_of_the_lowest_empty_state_percent": {"Pu 5f": 46, "N 2p": 22, "Pu 6d": 16, "Ba 5d": 8, "Sr 4d": 2, "the rest": 5}, "other_spins_edge_below_the_valence_band_top_eV": 0.3, "other_spins_edge_above_the_conduction_band_bottom_eV": 0.67, "top_and_bottom_have_opposite_spins": false}, "ground_state": {"method": "r²SCAN", "program": "our DFT code", "energy_above_hull_meV_per_atom": 70, "magnetic_order": "ferromagnetic"}, "notes_on_the_results": {"notes": ["The highest energy at which Ba 5p holds most of the states is −12.91 eV, with no empty range between that and the next filled states.", "The remaining notes are on the crystal's structure and ground state.", "The ground state's moments on plutonium are the spins alone, without the orbital moments that spin–orbit coupling brings. The real moments on plutonium, and their order, may be quite different, or they may vanish."]}, "run_times": {"this_property": ["Our DFT code, r²SCAN single point with density of states, 2 runs (12 atoms, 180 k-points, 10×10×10 k-mesh for the density of states, spin-polarised): 59 s to 6.0 min each on 16 vCPUs.", "Of these, the runs added for the analysis of the shells (methods run: r²SCAN) used 96 vCPU-minutes.", "Of these, the runs added for the analysis of the band edges (methods run: r²SCAN) used 16 vCPU-minutes.", "A calculation may also rest on runs that weren't added for it."]}}